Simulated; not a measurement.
{"formula": "ZnPt3O6", "space_group": "Cmmm", "property": "surface energy and band edges", "of": {"face": "(1 1 0)", "termination": "half a plane of ZnPt, with 2 O at 0.90 Å beneath it as cut"}, "method": {"name": "r²SCAN on a slab", "program": "dft", "known_error": "In our r²SCAN tests on ten faces, ionisation energies were 0.8 eV too low on average and up to 1.7 (MgO and ZnO), and seven faces' affinities 0.4 eV off on average and up to 1.2; the surface energy is untested."}, "notes": ["The band edges given are the crystal's own.", "The surface stress is rough: in our test on one face of a metal, it went from 0.8 to 1.9 N/m with the mesh and the thickness.", "The cut leaves half of one plane on each side, and a face that ends in a whole plane can have very different values.", "The cut breaks 20.6 Zn–O (2.17 to 2.42 Å) and 15.5 Pt–O (2.02 to 2.04 Å) bonds per nm², for the two new faces together.", "The slab is bare and stoichiometric. A learned potential (PET-OMat) chose its cut and starting positions, from which r²SCAN relaxed it, with its middle held. A reconstruction may have been missed.", "The values leave out spin–orbit coupling.", "The remaining notes are on the crystal's structure and ground state.", "The gap of an oxide of Zn, Cd, In or tetravalent Sn in r²SCAN is often half the real one."], "caution": "Some of these results are doubtful; see the notes after them.", "values": {"surface_energy_J_per_m2": 2.13, "ionisation_energy_eV": 5.08, "electron_affinity_eV": 4.53, "work_function_eV": 5.12, "gap_at_face_eV": 0.0, "tensile_surface_stress_averaged_over_directions_N_per_m": -1.6, "outer_atoms_move_out_from_slab_middle_A": {"Pt": -0.58, "Zn": -0.51}}, "structure": {"cell": {"a": 7.112, "b": 9.937, "c": 3.173}, "sites": [["Zn", "2a", 0, 0, 0], ["Pt", "2b", 0.5, 0, 0], ["Pt", "4f", 0.25, 0.25, 0.5], ["O", "4j", 0, 0.1493, 0.5], ["O", "8p", 0.211, 0.3722, 0]], "relaxed_in": "r²SCAN", "starting_structure": "a calculated one from the Materials Project", "slab": {"atoms": 80, "thickness_A": 23.1, "surface_cell": {"a": 6.35, "b": 6.88, "gamma": 62.6}}}, "ground_state": {"method": "r²SCAN", "program": "dft", "energy_above_hull_meV_per_atom": 0, "magnetic_order": "none"}, "notes_on_the_results": {"notes": ["The face has states of its own at the Fermi level. Moments or a larger reconstruction could open a gap and lower the energy.", "A calculation of the band edges in HSE06 failed.", "Another cut of this face, which the learned potential puts about as low or lower, wasn't calculated to the end or failed a check."]}, "run_times": {"this_property": ["The learned potential PET-OMat, first guess at the structure, which DFT may not use (10 atoms): 9 s on 4 vCPUs (AMD EPYC).", "The learned potential PET-OMat, screening and relaxations of candidate slabs, 3 runs (at most 128 atoms): from 88 s (1 face) to 6.7 min (13 faces) on 16 vCPUs, summing to 10 min.", "r²SCAN relaxation in a fixed cell, 8 runs (cell with vacuum): from 24 s (40 atoms, 16 k-points, 7 steps) to 2.2 min (80 atoms, 36 k-points, 5 steps) on 16 vCPUs (AMD EPYC), summing to 9.1 min.", "r²SCAN single point, 15 runs: from 9 s (10 atoms, 1,701 k-points) to 3.0 min (80 atoms, 72 k-points, cell with vacuum) on 16 vCPUs (AMD EPYC), summing to 14 min.", "r²SCAN single point, 4 runs: from 10 s (10 atoms, 270 k-points) to 26 s (40 atoms, 9 k-points, cell with vacuum) on 4 vCPUs (AMD EPYC), summing to 58 s.", "r²SCAN single point with band energies (60 atoms, 25 k-points, bands at 13 k-points, cell with vacuum): 40 s on 16 vCPUs (AMD EPYC).", "r²SCAN single point with band energies (10 atoms, 150 k-points, bands at 1 k-point): 8 s on 4 vCPUs (AMD EPYC).", "HSE06 single point with band energies (10 atoms, 150 k-points, bands at 4 k-points): 28 s on 16 vCPUs (AMD EPYC).", "HSE06 single point, 2 runs (40 atoms, cell with vacuum): 6.2 min (9 k-points) and 22 min (16 k-points) on 16 vCPUs (AMD EPYC).", "HSE06 single point, unfinished (60 atoms, 12 k-points, cell with vacuum): 5.0 h on 16 vCPUs (AMD EPYC).", "Together these used 97 vCPU-hours.", "These runs were for 5 cuts of its faces together."]}}